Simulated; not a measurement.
{"formula": "CuU3O10", "space_group": "P-1", "property": "lattice thermal conductivity", "of": {"temperature_K": 300}, "method": {"name": "the phonons' Boltzmann equation with three-phonon, four-phonon and isotope scattering but none by spins, and wave-like tunnelling between branches, on forces from r²SCAN", "program": "The DFT code, phono3py 4.13 and FourPhonon 1.3, with our own scripts for the force constants", "known_error": "In our test of r²SCAN near 300 K on 44 crystals that are bonded in three dimensions, it lay typically 13% above single crystals' measured values and 50% above polycrystals', and one in ten was off by a factor of 2. None of those was a metal or a magnet, or held hydrogen."}, "notes": ["The crystal is taken as perfectly ordered, and any mixing of its elements on one kind of site, as in a solid solution, would usually lower the conductivity, and greatly if their masses differ widely.", "The conductivity is a mean over directions, for the perfect lattice as it is at 0 K, whether or not that survives to this temperature.", "The force constants were fitted to the forces in 70 randomly displaced supercells, with Born charges found by perturbation theory with PBEsol+U, on the crystal as relaxed in that, with a U of 7 eV on Cu.", "The forces are those of the antiferromagnetic state that was calculated, at 0 K. Heat that the spins carry is left out, and so is their scattering of phonons. That scattering would lower the lattice's part, above all where the spins are disordered. In our test at 300 K, MnF₂, MnO and MnTe, and NiO and Fe₂O₃ with a U, came out at 0.7 to 1.4 times their measured conductivities, but Cr₂O₃ at 3.4 times.", "The strongest bonds set the cubic forces' share, which says little of a loosely held atom.", "The carriers' medians are weighted by the heat that each mode carries, and that of the free path needn't be the product of the other two. These medians follow whichever modes still carry the heat, so more scattering can raise them.", "Branches are counted from the lowest at each wavevector.", "The phonons' mesh has 567 wavevectors, and a listed mode's share of the heat is that of all its equivalent wavevectors together. The modes nearest Γ also stand for the longer waves that the mesh misses, so their shares, and those of the lowest frequencies, depend on the mesh.", "Tunnelling between branches is in the conductivity, and is left out of the shares of the heat and of the medians.", "An element's sites are numbered in the order in which the structure lists them.", "The heat capacity and the diffusivity too are the vibrations' alone.", "Wavevectors q are in the reciprocal axes of the conventional cell.", "The vibrations are calculated without spin–orbit coupling, which can shift them with such heavy atoms.", "The remaining notes are on the crystal's structure and ground state.", "With spin–orbit coupling a gap in r²SCAN is usually too narrow, so it needn't be nearer the real one than the gap without.", "r²SCAN can choose the wrong magnetic order, or give one to a crystal that really has none."], "caution": "The crystal's structure or ground state is in some doubt; see the notes after the results.", "structure": {"cell": {"a": 5.608, "b": 5.62, "c": 7.59, "alpha": 71.04, "beta": 69.92, "gamma": 70.61}, "sites": [["Cu", "1a", 0, 0, 0], ["U", "1b", 0, 0, 0.5], ["U", "2i", 0.4547, 0.5445, 0.7701], ["O", "2i", 0.0821, 0.9274, 0.7492], ["O", "2i", 0.2392, 0.3296, 0.8619], ["O", "2i", 0.2909, 0.6869, 0.4689], ["O", "2i", 0.3141, 0.2346, 0.3521], ["O", "2i", 0.3061, 0.7019, 0.0363]], "relaxed_in": "r²SCAN", "starting_structure": "a calculated one from the Materials Project"}, "values": {"conductivity_W_per_m_K": 4.2, "conductivity_by_axis_W_per_m_K": {"a": 4.2, "b": 3.6, "c": 4.6}, "principal_conductivities_W_per_m_K": [2.9, 4.3, 5.5], "isotopically_pure_conductivity_W_per_m_K": 4.2, "conductivity_in_100_nm_grains_W_per_m_K": 3.1, "conductivity_by_axis_within_one_100_nm_grain_W_per_m_K": {"a": 3.1, "b": 2.7, "c": 3.3}, "frequency_below_which_heat_is_carried_in_100_nm_grains_cm-1": {"50%": 57, "90%": 295}, "percent_of_heat_by_the_lowest_three_branches_in_100_nm_grains": 66, "lattice_thermal_diffusivity_mm2_per_s": 1.9, "isochoric_heat_capacity_MJ_per_m3_K": 2.27, "heat_carriers": {"median_free_path_nm": 31, "median_speed_km_per_s": 2.4, "median_lifetime_ps": 11, "percent_of_heat_capacity_that_carries_half_the_heat": 1.1}, "frequency_below_which_heat_is_carried_cm-1": {"50%": 48, "90%": 226}, "percent_of_heat_by_frequency_cm-1": {"0 to 50": 53, "50 to 100": 26, "100 to 150": 7, "150 to 200": 2, "200 to 250": 2, "250 to 300": 2, "300 to 350": 1, "350 to 400": 1, "400 to 450": 1, "over 450": 4}, "percent_of_heat_by_branch": {"1": 28, "2": 25, "3": 23, "4": 1, "5": 2, "6": 1, "7 to 42": 20}, "modes_that_carry_the_most_heat": [{"branch": 3, "at": "q = (0, 1/9, 0)", "equivalent_wavevectors": 2, "frequency_cm-1": 33, "speed_km_per_s": 5.3, "lifetime_ps": 24, "percent_of_heat": 2.2}, {"branch": 3, "at": "q = (1/9, 0, 0)", "equivalent_wavevectors": 2, "frequency_cm-1": 34, "speed_km_per_s": 5.2, "lifetime_ps": 23, "percent_of_heat": 2.0}, {"branch": 3, "at": "q = (0, 0, 1/7)", "equivalent_wavevectors": 2, "frequency_cm-1": 35, "speed_km_per_s": 5.2, "lifetime_ps": 23, "percent_of_heat": 1.9}, {"branch": 2, "at": "q = (0, 0, 1/7)", "equivalent_wavevectors": 2, "frequency_cm-1": 17, "speed_km_per_s": 2.6, "lifetime_ps": 89, "percent_of_heat": 1.9}, {"branch": 1, "at": "q = (0, 1/9, 0)", "equivalent_wavevectors": 2, "frequency_cm-1": 18, "speed_km_per_s": 2.6, "lifetime_ps": 70, "percent_of_heat": 1.6}, {"branch": 3, "at": "q = (1/9, 1/9, 1/7)", "equivalent_wavevectors": 2, "frequency_cm-1": 35, "speed_km_per_s": 5.0, "lifetime_ps": 19, "percent_of_heat": 1.6}, {"branch": 1, "at": "q = (1/9, 1/9, 1/7)", "equivalent_wavevectors": 2, "frequency_cm-1": 20, "speed_km_per_s": 2.5, "lifetime_ps": 71, "percent_of_heat": 1.5}, {"branch": 1, "at": "q = (1/9, 0, 0)", "equivalent_wavevectors": 2, "frequency_cm-1": 17, "speed_km_per_s": 2.6, "lifetime_ps": 68, "percent_of_heat": 1.5}], "heat_capacity_weighted_anharmonic_linewidth_percent_of_frequency": 2.5, "cubic_forces_at_classical_thermal_displacements_percent_of_harmonic": 16, "four_phonon_percent_of_heat_carrying_phonons_scattering": 11, "tunnelling_percent_of_conductivity": 8}, "ground_state": {"method": "r²SCAN", "program": "dft", "energy_above_hull_meV_per_atom": 0, "magnetic_order": "antiferromagnetic"}, "notes_on_the_results": {"notes": ["The direction of the lowest principal value lies 39° from b.", "The conductivity would be 14% higher without four-phonon scattering, and unchanged in the relaxation-time approximation.", "Our own correction for the longest sound waves, which phono3py's mesh samples poorly, gives 12% of the conductivity.", "The grains' walls are taken to scatter every phonon. The conductivity in grains includes 0.33 W/(m K) of tunnelling, which was calculated again with the walls' scattering added to the modes' widths. The values by axis within one grain include tunnelling.", "Tunnelling isn't calculated again for the mean values without four-phonon scattering and with one isotope of each element, but is held at 0.33 W/(m K).", "By the fitted force constants, the lowest optical mode at Γ is 84 cm⁻¹, with 97% of its kinetic energy on O (30% on O2 and 27% on O4); and the lowest mode of the waves that double the cell, at q = (0, 0, 1/2), is 38 cm⁻¹, moving the atoms mostly along b, with 81% of its kinetic energy on U (50% on U2 and 31% on U1) and 19% on O. Under 40 cm⁻¹ the fit can be off by tens of cm⁻¹, and can hide a weak instability. A mode can be low because its atoms are heavy, so these shares needn't show which atom is held most loosely.", "A separate calculation of its harmonic spectrum, by frozen waves, found no imaginary mode at its own wavevectors.", "The remaining notes are on the crystal's structure and ground state.", "Without a U, the gap in r²SCAN of a compound with moments on an open d shell can be several times too narrow."]}, "run_times": {"this_property": ["Drawing of randomly displaced supercells: 4 s on 4 vCPUs (AMD EPYC).", "r²SCAN single point, 74 runs (spin-polarised): from 37 s (84 atoms, 6 k-points) to 3.5 min (140 atoms, 9 k-points) on 16 vCPUs (AMD EPYC), summing to 2.0 h.", "PBEsol+U single point, 3 runs (28 atoms, spin-polarised): from 32 s (24 k-points) to 1.8 min (105 k-points) on 16 vCPUs (AMD EPYC), summing to 2.9 min.", "PBEsol+U search for the lowest filling of the orbitals (28 atoms, 8 k-points, spin-polarised, light settings): 34 s on 4 vCPUs (AMD EPYC).", "PBEsol+U relaxation (28 atoms, 24 k-points, spin-polarised, 8 steps): 2.8 min on 16 vCPUs (AMD EPYC).", "PBEsol+U single point with band energies, 2 runs (28 atoms, 105 k-points, spin-polarised): 1.8 min (bands at 77 k-points) and 2.2 min (bands at 109 k-points) on 16 vCPUs (AMD EPYC).", "PBEsol+U DFPT permittivity and Born charges with their ground state (28 atoms, 64 k-points, 64-point k-mesh for the field's response in a reduced basis, spin-polarised): 7.2 min on 32 vCPUs (AMD EPYC).", "phono3py and FourPhonon, phonon Boltzmann transport with three-phonon scattering and randomly sampled four-phonon processes, after a fit of force constants to given forces (14 atoms, 567 three-phonon q-points): 8.2 min on 16 vCPUs (AMD EPYC).", "Together these used 40 vCPU-hours."]}}